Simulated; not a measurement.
{"formula": "Sb3AsTe6", "space_group": "P2_1/m", "property": "effective masses", "method": {"name": "r²SCAN+rVV10 without spin–orbit coupling or phonons, as the bare bands' conductivity masses, averaged over each edge's carriers at 300 K", "program": "The DFT code and BoltzTraP2 26.3.1"}, "notes": ["The layers lie in the bc plane.", "A carrier's mass is the harmonic mean over directions.", "The distance to the next band is the least at one k-point, among the states within 0.1 eV of the edge.", "Spin–orbit coupling on its heavy atoms can change the masses markedly.", "Coordinates of k are in the reciprocal axes of the conventional cell.", "The remaining notes are on the crystal's structure and ground state.", "Without spin–orbit coupling, a narrow gap in r²SCAN+rVV10 of a compound of Sb, Te, Hg or Tl can be too wide as well as too narrow."], "caution": "Some of these results are doubtful; see the notes after them.", "structure": {"cell": {"a": 13.157, "b": 4.196, "c": 13.163, "beta": 112.34}, "sites": [["Sb", "2e", 0.0626, 0.25, 0.3101], ["Sb", "2e", 0.4157, 0.25, 0.8566], ["Sb", "2e", 0.6474, 0.25, 0.5666], ["As", "2e", 0.8007, 0.25, 0.0378], ["Te", "2e", 0.0518, 0.25, 0.9119], ["Te", "2e", 0.249, 0.25, 0.2529], ["Te", "2e", 0.399, 0.25, 0.0683], ["Te", "2e", 0.4418, 0.25, 0.6136], ["Te", "2e", 0.768, 0.25, 0.2225], ["Te", "2e", 0.8678, 0.25, 0.5258]], "relaxed_in": "r²SCAN+rVV10", "starting_structure": "a calculated one from the Alexandria database"}, "values": {"electron_mass_mₑ": 0.18, "electron_masses_by_direction_mₑ": {"along b": 0.11, "at 4° from a": 0.19, "at 4° from the normal to the ab plane": 0.46}, "electron_mass_within_layers_mₑ": 0.17, "electron_density_of_states_mass_mₑ": 0.28, "effective_density_of_conduction_states_at_300_K_per_cm3": 3.8e+18, "conduction_bottom_at": "near k = (0.06, 0, −0.32)", "distance_to_the_next_conduction_band_eV": 0.2, "hole_mass_mₑ": 0.84, "hole_masses_by_direction_mₑ": {"along b": 0.65, "at 5° from [101]": 0.75, "at 5° from [10−1]": 1.4}, "hole_mass_within_layers_mₑ": 0.8, "hole_density_of_states_mass_mₑ": 2.4, "effective_density_of_valence_states_at_300_K_per_cm3": 9.4e+19, "valence_top_at": "near k = (0.38, 0.07, 0.12)", "distance_to_the_next_valence_band_eV": 0.04}, "ground_state": {"method": "r²SCAN+rVV10", "program": "dft", "energy_above_hull_meV_per_atom": 42, "magnetic_order": "none"}, "notes_on_the_results": {"notes": ["The gap of these bands, 0.17 eV, is well under HSE06's with spin–orbit coupling, 0.30, so a light band's mass is probably too light.", "The remaining notes are on the crystal's structure and ground state.", "The ground state's band edges weren't searched for again with spin–orbit coupling, so its gap with that may be too wide."], "on_the_method": {"known_error": "These bands' gap is far from HSE06's, which our tests don't cover, and a light band's mass can then be off by a factor of two or more."}}, "run_times": {"this_property": ["r²SCAN+rVV10 single point with band energies, 7 runs (20 atoms, 40 k-points): from 11 s (bands at 1 k-point) to 65 s (bands at 260 k-points) on 16 vCPUs (AMD EPYC), summing to 5.4 min.", "BoltzTraP2, band interpolation and Boltzmann transport (20 atoms, 6 bands, 653 irreducible k-points): 12 s on 4 vCPUs (AMD EPYC).", "Together these used 87 vCPU-minutes."]}}